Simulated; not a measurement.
{"formula": "Ca3SiN3F", "space_group": "C2/c", "property": "relaxed structure and formation energy", "method": {"name": "r²SCAN", "program": "dft", "known_error": "On compounds other than oxides and halides in our tests, it missed measured formation enthalpies by 0.06 eV per atom and volumes by 1.6% on average. Its competing phases and elements may have used any of our builds. Put on one zero, their energies agreed within 0.13 meV per atom in nine of ten, but about one magnetic run in fifty ended in another state."}, "notes": ["A learned potential took the relaxation's first steps, and DFT finished it. No distortion of lower symmetry was looked for, except any that an order of spins or orbitals brings, so the crystal may be unstable against one.", "The hull is built from a list of measured and predicted phases of these elements, in the same method. Most of those were relaxed by a learned potential and then loosely by DFT, which in a few left the potential's cell as it was.", "A label such as Ca1 counts that element's sites, in the structure's order.", "The formation energy is relative to fcc Ca, diamond Si, N₂ molecules and F₂ molecules.", "Our list of phases has no other structure of this formula, so none was compared.", "The gap in r²SCAN is typically 20 to 30% too narrow, by our tests."], "structure": {"cell": {"a": 5.193, "b": 10.361, "c": 16.271, "beta": 91.38}, "sites": [["Ca", "8f", 0.2343, 0.0131, 0.312], ["Ca", "8f", 0.2355, 0.311, 0.8725], ["Ca", "8f", 0.2433, 0.3954, 0.4757], ["Si", "8f", 0.2357, 0.305, 0.3107], ["N", "4e", 0, 0.23, 0.25], ["N", "4e", 0, 0.7963, 0.25], ["N", "8f", 0.1957, 0.4681, 0.3362], ["N", "8f", 0.2374, 0.293, 0.6023], ["F", "8f", 0.2342, 0.1055, 0.9735]], "relaxed_in": "r²SCAN", "before_relaxation": {"source": "a guess, made by putting other elements into another crystal's structure, and relaxing or resizing it with learned potentials", "space_group": "C2/c", "cell": {"a": 5.193, "b": 10.377, "c": 16.267, "beta": 91.47}, "sites": [["Ca", "8f", 0.2332, 0.0094, 0.3128], ["Ca", "8f", 0.2345, 0.3146, 0.8714], ["Ca", "8f", 0.2418, 0.3944, 0.4747], ["Si", "8f", 0.2362, 0.3023, 0.3107], ["N", "4e", 0, 0.2278, 0.25], ["N", "4e", 0, 0.7939, 0.25], ["N", "8f", 0.1977, 0.4658, 0.3358], ["N", "8f", 0.237, 0.2951, 0.6022], ["F", "8f", 0.2366, 0.1043, 0.9721]]}}, "values": {"formation_energy_eV_per_atom": -1.908, "energy_above_hull_meV_per_atom": 0, "cohesive_energy_eV_per_atom": 5.18, "band_gap_eV": 2.97, "gap_is_direct": false, "least_direct_gap_eV": 3.02, "density_g_per_cm3": 3.18, "volume_Å3_per_atom": 13.68, "magnetic_order": "none", "dimensions_of_bonding": 3, "is_polar": false, "nearest_neighbours_Å": {"Si–N": 1.71, "Ca–N": 2.32, "Ca–F": 2.33}, "neighbours": {"Ca1": "6 N at 2.45 to 2.87 Å and 1 F at 2.90 Å [2 more N at 3.40 to 3.41 Å]", "Ca2": "5 N at 2.37 to 2.76 Å and 2 F at 2.65 and 2.69 Å", "Ca3": "3 N (1 at 2.32, 1 at 2.33 and 1 at 2.40 Å) and 3 F (1 at 2.33, 1 at 2.55 and 1 at 2.64 Å) [CaN₃F₃ octahedron, uneven bonds, angles 76 to 97°]", "Si": "4 N (1 at 1.71, 2 at 1.74 and 1 at 1.75 Å) [SiN₄ tetrahedron, angles 102 to 119°]", "N1": "2 Si at 1.74 Å (127° apart) and 4 Ca (2 at 2.48 and 2 at 2.74 Å)", "N2": "2 Si at 1.71 Å (174° apart) and 4 Ca (2 at 2.57 and 2 at 2.74 Å)", "N3": "1 Si at 1.75 Å and 5 Ca (4 at 2.37 to 2.49 and 1 at 2.87 Å)", "N4": "1 Si at 1.74 Å and 5 Ca at 2.32 to 2.76 Å", "F": "6 Ca at 2.33 to 2.90 Å"}, "shortest_distances_of_other_pairs_Å": {"Ca–Si": 2.84, "Si–Si": 3.11, "Ca–Ca": 3.12}, "lowest_mixture_of_other_formulas": [{"formula": "Ca5Si2N6", "space_group": "C2/c", "share_of_atoms": 0.812, "formation_energy_eV_per_atom": -1.348, "structure_is_from": "the Materials Project"}, {"formula": "CaF2", "space_group": "Fm-3m", "share_of_atoms": 0.188, "formation_energy_eV_per_atom": -4.245, "structure_is_from": "the Materials Project"}], "energy_above_that_mixture_meV_per_atom": -17}, "notes_on_the_results": {"notes": ["Through its 6 N and 1 F, Ca1 shares faces with 2 Ca, edges with 7 Ca and 3 Si, and corners with 6 Ca and 2 Si. Through its 5 N and 2 F, Ca2 shares a face with 1 Ca, edges with 9 Ca and 3 Si, and corners with 7 Ca and 1 Si. Through its 3 N and 3 F, Ca3 shares edges with 11 Ca and 1 Si, and corners with 5 Ca (Ca–N/F–Ca 163 to 178°) and 1 Si. Through its 4 N, Si shares edges with 7 Ca, and corners with 4 Ca and 2 Si (Si–N–Si 127 to 174°).", "The relaxed crystal is itself among the listed phases, one built by analogy with a form of Ca₃SiN₃H.", "No moments survive from a start with parallel spins.", "The band gap is indirect, from a point near k = (0.09, 1, −0.12) to Γ. The least direct gap lies at Γ. Here k is in the reciprocal axes of the conventional cell."]}, "run_times": {"relaxation_and_ground_state": ["The learned potential PET-MAD, first guess at the structure, which DFT may not use (32 atoms): 13 s on 4 vCPUs (Intel Xeon).", "r²SCAN single point, 2 runs (32 atoms): 10 s (24 k-points, spin-polarised) and 14 s (96 k-points) on 16 vCPUs (AMD EPYC).", "r²SCAN relaxation (32 atoms, 24 k-points, 5 steps): 11 s on 16 vCPUs (AMD EPYC).", "r²SCAN single point with band energies, 3 runs (32 atoms, 24 k-points): from 11 s (bands at 15 k-points) to 17 s (bands at 50 k-points) on 16 vCPUs (AMD EPYC), summing to 40 s.", "Together these used 21 vCPU-minutes."]}}